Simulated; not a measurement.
{"formula": "CsZnNpTe3", "space_group": "Cmcm", "property": "Bader charges", "method": {"name": "r²SCAN+rVV10, with Bader's analysis of the density", "program": "our DFT code", "known_error": "In our tests on over 100 crystals, our DFT code's and VASP's mean charges of an element differed by 0.01 e in the median, and by about 0.3 e at most, in perchlorates, where our DFT code's match a calculation with all the electrons."}, "notes": ["A Bader charge is not an oxidation state: in a salt it's usually smaller, and in an alloy it also counts how the atoms share the space.", "Our own script averages the atoms' charges, and gives any maximum of the density on a bond between two like atoms of a non-metal or metalloid to those atoms.", "The values leave out spin–orbit coupling.", "The remaining notes are on the crystal's structure and ground state.", "A partly filled 5f shell has several states in r²SCAN, and a calculation can end in one that is up to 0.1 eV per atom above the lowest, with another gap and another ranking of the magnetic orders.", "The ground state's moments on neptunium are the spins alone, without the orbital moments that spin–orbit coupling brings. The real moments on neptunium, and their order, may be quite different, or they may vanish.", "The ground state's two gaps alone don't show whether spin–orbit coupling has inverted the bands.", "With moments on an open 5f shell, the gap in r²SCAN+rVV10 was typically one to two thirds of HSE06's in our tests, both without spin–orbit coupling, which may narrow them.", "With spin–orbit coupling a gap in r²SCAN+rVV10 is usually too narrow, unless the bands are inverted, so it needn't be nearer the real one than the gap without.", "r²SCAN+rVV10 can choose the wrong magnetic order, or give one to a crystal that really has none."], "caution": "The crystal's structure or ground state is in some doubt; see the notes after the results.", "values": {"mean_charges_e": {"Cs": 0.78, "Zn": 0.53, "Np": 1.66, "Te": -0.99}, "mean_basin_volumes_Å3": {"Cs": 39.4, "Zn": 16.9, "Np": 23.4, "Te": 47.4}}, "structure": {"cell": {"a": 4.477, "b": 16.66, "c": 11.892}, "sites": [["Cs", "4c", 0, 0.2571, 0.25], ["Zn", "4c", 0, 0.541, 0.25], ["Np", "4a", 0, 0, 0], ["Te", "4c", 0, 0.9418, 0.25], ["Te", "8f", 0, 0.3744, 0.5626]], "relaxed_in": "r²SCAN+rVV10", "starting_structure": "a calculated one from the Alexandria database"}, "ground_state": {"method": "r²SCAN+rVV10", "program": "our DFT code", "energy_above_hull_meV_per_atom": 0, "magnetic_order": "ferromagnetic", "kind_of_order_is_decided_in_this_method": false}, "notes_on_the_results": {"notes": ["The remaining notes are on the crystal's structure and ground state.", "The magnetic order is undecided, since the lowest states are too close to rank with confidence."]}, "run_times": {"this_property": ["Our DFT code, r²SCAN+rVV10 single point with Bader charges (12 atoms, 120 k-points, spin-polarised): 2.3 min on 16 vCPUs (Intel Xeon)."]}}